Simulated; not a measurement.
{"formula": "RbTiO(PO4)", "space_group": "Pna2_1", "property": "the elastic constants, and the bulk, shear and Young's moduli", "method": {"name": "small strains, starting from the crystal as relaxed in PBE", "program": "our DFT code", "run_in": "PBE", "as_run": ["Our DFT code strained the relaxed crystal, in PBE."], "in_general": "The cell is strained slightly along each independent direction, its atoms are relaxed, and the elastic constants are read from the stresses, in the ground state's own method and magnetic order. The moduli are Hill's means for a dense polycrystal at 0 K. They say how a perfect crystal gives at first, and nothing of when it yields or breaks. Our DFT code, VASP or ABINIT gives the forces and stresses, and our own scripts fit the constants to them. Outside our DFT code they also relax the atoms, and they correct VASP's stress for its cutoff."}, "notes": ["Our DFT code strained the relaxed crystal, in PBE."], "structure": {"cell": {"a": 13.136, "b": 6.594, "c": 10.671}, "sites": [["Rb", "4a", 0.1063, 0.1931, 0], ["Rb", "4a", 0.117, 0.7828, 0.2502], ["Ti", "4a", 0.1291, 0.4986, 0.5711], ["Ti", "4a", 0.2469, 0.7639, 0.8199], ["P", "4a", 0.0002, 0.3362, 0.3142], ["P", "4a", 0.1798, 0.0029, 0.5622], ["O", "4a", 0.0144, 0.4814, 0.4257], ["O", "4a", 0.015, 0.5373, 0.6914], ["O", "4a", 0.0955, 0.8011, 0.8363], ["O", "4a", 0.097, 0.2039, 0.2924], ["O", "4a", 0.1139, 0.1926, 0.5912], ["O", "4a", 0.114, 0.814, 0.532], ["O", "4a", 0.2208, 0.4568, 0.4322], ["O", "4a", 0.2228, 0.5508, 0.6844], ["O", "4a", 0.2492, 0.4592, 0.1759], ["O", "4a", 0.2497, 0.5441, 0.9463]], "relaxed_in": "PBE", "starting_structure": "a measured one from the Crystallography Open Database"}, "values": {"bulk_modulus_in_GPa": 77, "shear_modulus_in_GPa": 47, "Young's_modulus_in_GPa": 118}, "notes_on_the_results": {"notes": ["Elastic constants in GPa (atoms relaxed under strains of about 1%, x along a and y in the plane of a and b): C₁₁ = 141, C₁₂ = 40.5, C₁₃ = 44.3, C₂₂ = 139, C₂₃ = 52.5, C₃₃ = 143, C₄₄ = 50.2, C₅₅ = 48.4, C₆₆ = 42.5.", "A polycrystal, by Hill's mean: bulk modulus 77.5 GPa, shear modulus 47.1 GPa, Young's modulus 118 GPa, Poisson's ratio 0.25."]}, "run_times": {"this_calculation": ["Our DFT code, PBE relaxation in a fixed cell for the elastic constants, 7 runs (64 atoms, 24 k-points): from 47 s (5 steps) to 3.2 min (7 steps) on 16 vCPUs, summing to 12 min."]}}